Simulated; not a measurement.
{"formula": "K4Mg3VF12", "space_group": "Im-3m", "property": "effective masses", "method": {"name": "r²SCAN+U without spin–orbit coupling or phonons, as the bare bands' conductivity masses, averaged over each edge's carriers at 300 K", "program": "The DFT code and BoltzTraP2 26.3.1"}, "notes": ["The distance to the next band is the least at one k-point, among the states within 0.1 eV of the edge.", "A density-of-states mass is that of one band with both spins which would hold as many carriers.", "The moments are held in their order, which a real crystal may have lost at 300 K. Another order, even of nearly the same energy, can halve or double a heavy mass.", "Values are capped at 50 mₑ. A heavier mass is only rough, and the interpolation's noise can make it far too light.", "The calculated cell is nearly 4 copies of a smaller one. That folds the bands, so the next band can be the same one, brought from another wavevector.", "These masses can depend strongly on the U, and with the same U two codes differed by a quarter in one of our tests. Real carriers in such a crystal may hop as small polarons, which are left out.", "The remaining notes are on the crystal's structure and ground state.", "In our tests on five chlorides and bromides, the gap in r²SCAN with a U was up to 1.5 eV too narrow. We have tested no fluoride, whose gap may be several eV too narrow.", "r²SCAN+U can choose the wrong magnetic order, or give one to a crystal that really has none."], "caution": "Some of these results are doubtful; see the notes after them.", "values": {"electron_mass_mₑ": 0.53, "electron_density_of_states_mass_mₑ": 0.33, "effective_density_of_conduction_states_at_300_K_per_cm3": 4.8e+18, "distance_to_the_next_conduction_band_of_its_spin_eV": 0.91, "distance_to_the_conduction_bottom_of_the_other_spin_eV": 0.14, "hole_mass_mₑ": "over 50", "hole_density_of_states_mass_mₑ": 47, "effective_density_of_valence_states_at_300_K_per_cm3": 8e+21, "distance_to_the_next_valence_band_of_its_spin_eV": 0.0, "distance_to_the_valence_top_of_the_other_spin_eV": "over 3"}, "structure": {"cell": {"a": 8.038}, "sites": [["K", "8c", 0.25, 0.25, 0.25], ["Mg", "6b", 0, 0.5, 0.5], ["V", "2a", 0, 0, 0], ["F", "12d", 0.25, 0, 0.5], ["F", "12e", 0.2567, 0, 0]], "relaxed_in": "r²SCAN+U (U = 1 eV on V)", "starting_structure": "a calculated one from the Alexandria database"}, "ground_state": {"method": "r²SCAN+U", "program": "dft", "energy_above_hull_meV_per_atom": 2, "magnetic_order": "ferromagnetic", "kind_of_order_is_decided_in_this_method": false}, "notes_on_the_results": {"notes": ["Holes: 670 mₑ in all directions. Their density-of-states mass, that of one band with both spins which would hold as many carriers as all their valleys do, is 46.5 mₑ. Three bands of one spin meet at the edge, to within 5 meV. The other spin's edge lies about 4.83 eV lower.", "The remaining notes are on the crystal's structure and ground state.", "The magnetic order is undecided, since the lowest states are too close to rank with confidence.", "The gap depends on the order: in r²SCAN+U and on the same k-points, another state, with opposed spins and no net moment, has a gap that is 0.08 eV wider."], "on_the_method": {"known_error": "We have no test on magnets or on bands as narrow as its holes', whose masses depend strongly on the functional and the U, and whose real carriers often hop as small polarons."}}, "run_times": {"this_property": ["r²SCAN+U single point with band energies, 5 runs (20 atoms, 6×6×6 k-mesh, spin-polarised): from 7 s (bands at 16 k-points) to 74 s (bands at 320 k-points) on 16 vCPUs (Intel Xeon), summing to 2.3 min.", "r²SCAN+U single point with band energies (20 atoms, 6×6×6 k-mesh, bands at 1 k-point, spin-polarised): 16 s on 4 vCPUs (Intel Xeon).", "BoltzTraP2, band interpolation and Boltzmann transport (20 atoms, 5 bands, 49 irreducible k-points): 3 s on 4 vCPUs (AMD EPYC).", "Together these used 38 vCPU-minutes."]}}